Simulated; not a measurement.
{"formula": "LaAu2Ge3", "space_group": "I4/mmm", "property": "electric field gradients and quadrupole couplings", "method": {"name": "r²SCAN", "program": "dft", "known_error": "These runs use's own PAW data, which differ from the ground state's."}, "notes": ["The gradients are for atoms at rest. Vzz is the tensor's principal value of largest size. A coupling is the size of eQVzz/h, for the isotope's tabulated quadrupole moment Q (Stone, IAEA, INDC(NDS)-0833, 2021). A site's number counts its element's sites in the structure's order.", "Spin–orbit coupling is left out, which can move the gradients at and beside Au. In our tests it moved some heavy elements' by next to nothing, and Bi's in Bi₂Se₃ by over half."], "caution": "Some of these results are doubtful; see the notes after them.", "structure": {"cell": {"a": 4.418, "c": 26.006}, "sites": [["La", "4e", 0, 0, 0.1494], ["Au", "4d", 0, 0.5, 0.25], ["Au", "4e", 0, 0, 0.4012], ["Ge", "4e", 0, 0, 0.3047], ["Ge", "8g", 0, 0.5, 0.0475]], "relaxed_in": "r²SCAN", "starting_structure": "a calculated one from the Alexandria database"}, "values": {"sites": {"La": {"Vzz_1e21_V_per_m2": 0.36, "asymmetry": 0.0, "isotope": "139La", "quadrupole_coupling_size_MHz": 1.81, "highest_NQR_line_MHz": 0.387}, "Au1": {"Vzz_1e21_V_per_m2": -14.1, "asymmetry": 0.0, "Vzz_axis": "along c", "isotope": "197Au", "quadrupole_coupling_size_MHz": 187, "highest_NQR_line_MHz": 93.5}, "Au2": {"Vzz_1e21_V_per_m2": -11.1, "asymmetry": 0.0, "Vzz_axis": "along c (towards a neighbouring Ge)", "isotope": "197Au", "quadrupole_coupling_size_MHz": 147, "highest_NQR_line_MHz": 73.3}, "Ge1": {"Vzz_1e21_V_per_m2": 1.53, "asymmetry": 0.0, "isotope": "73Ge", "quadrupole_coupling_size_MHz": 7.24, "highest_NQR_line_MHz": 1.21}, "Ge2": {"Vzz_1e21_V_per_m2": -6.9, "asymmetry": 0.46, "isotope": "73Ge", "quadrupole_coupling_size_MHz": 32.7, "highest_NQR_line_MHz": 5.35}}}, "ground_state": {"method": "r²SCAN", "program": "dft", "energy_above_hull_meV_per_atom": 81, "magnetic_order": "none"}, "notes_on_the_results": {"notes": ["By Löwdin's projections in the DFT code, Au1's d orbitals hold 9.59 electrons, and dxy + dx²−y² − (dxz + dyz)/2 − dz² is +0.04, with z along the axis of Vzz; Au2's d orbitals hold 9.50 electrons, and dxy + dx²−y² − (dxz + dyz)/2 − dz² is −0.02, with z along the axis of Vzz. These counts move charge from anions to cations, so they compare only between sites with like neighbours, and to about 0.03 electron. A positive imbalance makes Vzz more positive, but uneven p orbitals, which aren't counted, often outweigh it.", "The gradient at Au1 and Au2 is less sure than the known error says. Those of linear gold(I) were 11 to 38% too small, and those of square-planar gold(III) up to 1.9 mm/s off, most of all where the measured one is near zero.", "At La, Ge1 and Ge2, a coarser mesh of k-points may change the gradient by up to a quarter, or by 0.04 × 10²¹ V/m² where it is small."]}, "run_times": {"this_property": ["r²SCAN single point with electric field gradients (12 atoms, 800 k-points): 56 s on 4 vCPUs (Intel Xeon).", "r²SCAN single point with electric field gradients on a coarser k-mesh as a check (12 atoms, 400 k-points): 32 s on 4 vCPUs (Intel Xeon).", "r²SCAN single point (12 atoms, 400 k-points): 58 s on 4 vCPUs (Intel Xeon).", "Together these used 9.7 vCPU-minutes."]}}